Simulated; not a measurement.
{"formula": "NbNi4Cu", "space_group": "F-43m", "property": "optical response and colour of a metal", "method": {"name": "r²SCAN", "program": "dft", "known_error": "In our tests on 21 metals, its reflectance near 633 nm missed the measured one by 4 percentage points in the median, but by 19 to 28 in copper, TiN and AuAl₂, and in an earlier test by 38 in VN."}, "notes": ["The spectrum is that of independent particles, without local fields or spin–orbit coupling. The free electrons' damping isn't calculated, but taken as 0.1 eV. The transitions between bands are smeared by 0.1 eV, and their lifetimes, which would smooth peaks and dips, are left out.", "A reflectance is a flat surface's at normal incidence, and the colour is that of its mirror reflection in daylight. They and ε are means over polarisations. The film is free-standing and has that mean ε, and the sunlight is AM1.5G. The sphere is far smaller than the wavelength, and a value for a range is a mean over photon energy. The dip is the lowest clear local minimum from 390 to 750 nm, and its place is only rough.", "The lowest plasmon is taken as the first energy at which ε₁ rises through zero with an ε₂ under 2, or under 5 if that zero is sharp. The strongest peak of energy loss can lie far higher. Over 8 eV ε₁ often grazes zero, so the plasmon can be many eV wide, and another zero could have counted. Its energy hasn't been tested against measurement."], "values": {"unscreened_plasma_energy_of_free_electrons_eV": 2.47, "lowest_plasmon_eV": 9.6, "interband_onset_eV": null, "reflectance_percent": {"450 nm": 58, "550 nm": 55, "633 nm": 63, "650 nm": 64}, "permittivity_at_633_nm": {"ε1": -7.7, "ε2": 23}, "dip_in_reflectance": {"wavelength_nm": 550, "reflectance_percent": 55}, "interband_ε2": {"0.5 eV": 111, "0.75 eV": 101, "1 eV": 48, "1.25 eV": 53, "1.5 eV": 45, "2 eV": 21, "3 eV": 19, "5 eV": 8.5}, "plasmonic_quality_−ε1/ε2_at_633_nm": 0.34, "colour_CIELAB": {"L*": 80, "a*": 3, "b*": -1, "C*": 4}, "sunlight_absorbed_by_an_opaque_piece_percent": 35, "daylight_through_a_10_nm_film_percent": 20, "absorption_of_a_small_sphere_in_water_um2_per_um3": {"400 to 700 nm": 12, "700 to 1350 nm": 3.2}, "mean_interband_ε2_from_800_to_2500_nm": 71}, "structure": {"cell": {"a": 6.566}, "sites": [["Nb", "4a", 0, 0, 0], ["Ni", "16e", 0.6245, 0.6245, 0.6245], ["Cu", "4c", 0.25, 0.25, 0.25]], "relaxed_in": "r²SCAN", "starting_structure": "a calculated one from the Alexandria database"}, "ground_state": {"method": "r²SCAN", "program": "dft", "energy_above_hull_meV_per_atom": 21, "magnetic_order": "none"}, "notes_on_the_results": {"notes": ["The mean ε₁ first rises through zero at 0.15 eV, but with an ε₂ of 255 that is too damped to count as a plasmon. The lowest zero that is sharp, or has little loss, is the plasmon at 9.60 eV.", "Up to 8 eV, the mean ε₂ of the transitions between bands has a local peak of 4.0 at 7.2 eV. It is already over 1 at 0.3 eV, the lowest energy that is looked at, so no onset is given. A clear window, in which it stays under 1 just above the plasmon, is looked for only where the plasmon lies under 5 eV.", "The absorption of a small sphere of it in water has no strong, clear peak between 0.5 and 5 eV, but rises to 56 μm² per μm³ by 5 eV. The sphere's plasmon needs ε₁ near −3.5 and a small ε₂."]}, "run_times": {"this_property": ["r²SCAN single point with independent-particle optics (6 atoms, 1,024 k-points, 102 bands, k·p interpolation between the k-points): 49 s on 4 vCPUs (AMD EPYC)."]}}